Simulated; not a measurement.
{"formula": "Sr3Cu2Sn4", "space_group": "C2/m", "property": "optical response and colour of a metal", "method": {"name": "r²SCAN", "program": "dft", "known_error": "In our tests on 21 metals, its reflectance near 633 nm missed the measured one by 4 percentage points in the median, but by 19 to 28 in copper, TiN and AuAl₂, and in an earlier test by 38 in VN."}, "notes": ["The spectrum is that of independent particles, without local fields or spin–orbit coupling. The free electrons' damping isn't calculated, but taken as 0.1 eV. The transitions between bands are smeared by 0.1 eV, and their lifetimes, which would smooth peaks and dips, are left out.", "A reflectance is a flat surface's at normal incidence, and the colour is that of its mirror reflection in daylight. They and ε are means over polarisations. The film is free-standing and has that mean ε, and the sunlight is AM1.5G. The sphere is far smaller than the wavelength, and a value for a range is a mean over photon energy. The dip is the lowest clear local minimum from 390 to 750 nm, and its place is only rough.", "r²SCAN puts the filled d bands of Cu too high, so any transitions from them begin too low, in a true metal by some tenths of an eV.", "The lowest plasmon is taken as the first energy at which ε₁ rises through zero with an ε₂ under 2, or under 5 if that zero is sharp. The strongest peak of energy loss can lie far higher. Over 8 eV ε₁ often grazes zero, so the plasmon can be many eV wide, and another zero could have counted. Its energy hasn't been tested against measurement."], "values": {"unscreened_plasma_energy_of_free_electrons_eV": 3.17, "least_unscreened_plasma_energy_over_polarisations_eV": 1.93, "polarisation_of_plasmon_and_onset": "in the direction in which the crystal conducts best", "lowest_plasmon_eV": 11.56, "interband_onset_eV": null, "reflectance_percent": {"450 nm": 41, "550 nm": 47, "633 nm": 45, "650 nm": 44}, "permittivity_at_633_nm": {"ε1": 3.9, "ε2": 15}, "dip_in_reflectance": {"wavelength_nm": 460, "reflectance_percent": 40}, "interband_ε2": {"0.5 eV": 29, "0.75 eV": 19, "1 eV": 12, "1.25 eV": 9.3, "1.5 eV": 13, "2 eV": 15, "3 eV": 11, "5 eV": 6.0}, "colour_CIELAB": {"L*": 73, "a*": -2, "b*": 5, "C*": 6}, "sunlight_absorbed_by_an_opaque_piece_percent": 55, "daylight_through_a_10_nm_film_percent": 32, "width_of_hyperbolic_range_eV": 0.08, "absorption_of_a_small_sphere_in_water_um2_per_um3": {"400 to 700 nm": 15, "700 to 1350 nm": 6.9}, "mean_interband_ε2_from_800_to_2500_nm": 15}, "structure": {"cell": {"a": 12.432, "b": 4.548, "c": 9.276, "beta": 98.25}, "sites": [["Sr", "2a", 0, 0, 0], ["Sr", "4i", 0.3387, 0, 0.3409], ["Cu", "4i", 0.3936, 0, 0.7162], ["Sn", "4i", 0.0601, 0, 0.3792], ["Sn", "4i", 0.2823, 0, 0.9243]], "relaxed_in": "r²SCAN", "starting_structure": "a calculated one from the Alexandria database"}, "ground_state": {"method": "r²SCAN", "program": "dft", "energy_above_hull_meV_per_atom": 21, "magnetic_order": "none"}, "notes_on_the_results": {"notes": ["The free electrons' plasma energy is 3.17 eV (3.7 along b, 3.6 at 40° from a and 1.9 at 49° from c). The plasmon is given for light polarised in the direction in which the crystal conducts best. That polarisation's ε₁ first rises through zero at 1.24 eV, but with an ε₂ of 14 that is too damped to count as a plasmon. The lowest zero that is sharp, or has little loss, is the plasmon at 11.56 eV.", "Up to 8 eV, the mean ε₂ of the transitions between bands has local peaks of 32 at 0.4 eV and 15 at 1.8 eV. For light polarised in the direction in which the crystal conducts best, the ε₂ of the transitions between bands is already over 1 at 0.3 eV, the lowest energy that is looked at, so no onset is given. A clear window, in which it stays under 1 just above the plasmon, is looked for only where the plasmon lies under 5 eV.", "At 633 nm, by axis, ε is 0.41 + 24i at 26° from c, 2.3 + 17i along b and 8.9 + 4.9i at 34° from a. Depending on the polarisation, the reflectance runs from 29 to 56%, a contrast of 28 points by the unrounded values.", "Between 0.5 and 5 eV, a small sphere of it in water absorbs with its most prominent peak at 1.21 eV, where its cross-section for each volume is 9.3 μm² per μm³ and ε is −0.31 + 6.8i for the polarisation that absorbs most. By 5 eV that cross-section has risen further, to 84. The sphere's plasmon needs ε₁ near −3.5 and a small ε₂.", "From 0.85 eV to 0.93 eV the crystal is hyperbolic: ε₁ is negative for one polarisation and positive for another, and in both larger in size than ε₂. The loss matters least at 0.88 eV, where ε is −18 + 17i at 40° from c and 7.5 + 4.9i at 48° from a. Its lower end is set by the negative ε₁, and just beyond it ε is −20 + 20i at 39° from c. Its upper end is set by the negative ε₁, and just beyond it ε is −13 + 13i at 40° from a."]}, "run_times": {"this_property": ["r²SCAN single point with independent-particle optics (9 atoms, 240 k-points, 149 bands, k·p interpolation between the k-points): 2.7 min on 4 vCPUs (AMD EPYC)."]}}